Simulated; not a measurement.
{"material": "Nb₄N₅ on SiGe(110)", "family": "metallic compounds on silicon and germanium", "design": {"semiconductor": "SiGe", "face": "(110)", "contact": "Nb4N5"}, "name": "Nb₄N₅ on SiGe(110)", "semiconductor": "SiGe", "semiconductor_face": "(110)", "contact": "Nb4N5", "contact_structure": "relaxed from COD 1539323", "contact_space_group": "I4/m", "spin": "none, so any magnetic order is left out", "terminating_element": null, "segregated_element": null, "method": "Periodic cells of alternating semiconductor and contact, each with two interfaces and its own orientation of the contact, which takes the strain. The learned potential PET-MAD chose each cell's endings and arrangement. Our DFT code then relaxed all but the semiconductor's middle in r²SCAN (PAW, 480 eV). A barrier joins r²SCAN's Fermi level to the bulk's HSE06 band edges through the electrostatic potential in that middle, with spin–orbit coupling in the valence edge. It and the interface energy are means of the cell's two interfaces. The interface energy is against the bulk semiconductor and the strained contact, whose strain energy is the learned potential's, at the chemical potentials given, which are in the middle of any range that is left free, and against the pure element for any added atoms. That with no reservoir has each cell at the potentials that favour it least, of those that the two crystals allow. A relaxation has settled once its forces are under 0.12 eV/Å and the next step promises under 0.03 eV, or once they are under 0.35 eV/Å and two steps have gained under 0.03 eV.", "check_against_measurements": {"summary": "This method failed its comparison with measurements on such contacts. Against published barriers of 12 compound contacts on Si and Ge, half of them sputtered nitrides and most with one reading, it was 0.30 eV off (root mean square). The difference between two contacts was 0.36 eV off, which is worse than the 0.26 eV of predicting none, and had the right sign in only 7 of 18 pairs that differ by 0.2 eV or more. Three of the nitrides, including the worst miss, had an amorphous layer at the interface, which the calculation lacks, but it fails without them too. SiGe and interface energies are unchecked. So these values are this method's, and aren't known to be a real contact's.", "properties": {}}, "notes": ["with one cell, the barrier is that of the arrangement found, and another search could give a different one", "every interface is clean and at 0 K; the search lets the outer 3 to 4 Å of each crystal mix, which for a reactive metal can take up most or all of the contact, as that may be only 11 Å thick", "the search is short and can miss the lowest arrangement, and the barriers have no image lowering or band bending", "the k-mesh is shifted to leave out the zone's centre, so states at a band's very edge aren't sampled; a negative barrier means that the Fermi level lies in the band, and its size is rough", "VASP supplied the band edges' small steps from the k-mesh to the true extrema, and the spin–orbit shift", "SiGe is an ordered crystal, which stands for the alloy with equal parts"], "electron_barrier_eV": 0.74, "hole_barrier_eV": 0.29, "hse06_band_gap_eV": 1.03, "interface_energy_J_per_m2": 1.63, "interface_energy_with_no_reservoir_J_per_m2": 1.77, "values_are": "means over the cells", "cells_without_a_result": 0, "barrier_standard_error_eV": 0.14, "barrier_standard_error_is": "from the 0.14 eV by which such a contact's cells usually scatter", "chemical_potentials_against_the_elements_eV": {"Si": 0.01, "Ge": 0.01, "Nb": -1.39, "N": -1.11}, "cells": [{"contact_face": "(110)", "contact_strains_percent": [4.4, 0.0], "area_angstrom2": 65.2, "formula": "Ge42N46Nb36Si43", "electron_barrier_eV": 0.74, "hole_barrier_eV": 0.29, "interface_energy_J_per_m2": 1.63, "k_mesh": [6, 2, 1], "largest_force_eV_per_angstrom": 0.111, "relaxation_settled": true, "thickest_mixed_layer_angstrom": 0.0, "contact_atoms": 82, "contact_atoms_over_3.6_angstrom_from_the_semiconductors": 57, "structure_from_the_learned_potential": {"lattice_angstrom": [[0.0, 5.545, 0.0], [-11.762, 0.0, 0.0], [-5.556, -1.904, 42.636]], "species": ["Nb", "Nb", "Nb", "N", "N", "N", "Nb", "Nb", "Nb", "N", "N", "N", "Nb", "Nb", "N", "N", "N", "Nb", "N", "N", "Si", "Si", "Ge", "Si", "Si", "Ge", "Ge", "Si", "Ge", "Ge", "Si", "Si", "Ge", "Ge", "Si", "Si", "Ge", "Si", "Ge", "Si", "Ge", "Si", "Ge", "Ge", "Si", "Si", "Si", "Si", "Ge", "Ge", "Ge", "Si", "Si", "Si", "Ge", "Ge", "Ge", "Si", "Si", "Si", "Ge", "Ge", "Ge", "Si", "Si", "Si", "Ge", "Ge", "Ge", "Si", "Si", "Si", "Ge", "Ge", "Ge", "Si", "Si", "Si", "Ge", "Ge", "Ge", "Si", "Si", "Si", "Ge", "Ge", "Ge", "Ge", "Ge", "Ge", "Si", "Si", "Si", "Si", "Si", "Ge", "Si", "Ge", "Ge", "Ge", "Ge", "Si", "Ge", "Si", "Si", "N", "N", "N", "Nb", "Nb", "N", "N", "Nb", "Nb", "Nb", "N", "N", "N", "Nb", "N", "N", "N", "Nb", "Nb", "Nb", "N", "N", "N", "Nb", "Nb", "Nb", "N", "N", "N", "Nb", "Nb", "Nb", "N", "N", "N", "Nb", "Nb", "Nb", "N", "N", "N", "N", "N", "N", "Nb", "Nb", "Nb", "N", "N", "N", "Nb", "Nb", "Nb", "N", "N", "N", "Nb", "Nb", "Nb", "N", "N", "N"], "cartesian_positions_angstrom": [[-9.044, 0.711, -18.175], [-5.086, 2.612, -18.13], [-1.253, 4.322, -18.102], [-3.104, 3.332, -18.096], [-7.008, 1.484, -18.058], [-10.958, 5.155, -18.037], [-7.833, 3.355, -17.256], [-0.019, 1.554, -17.24], [-3.819, 5.219, -17.159], [-1.926, 0.641, -17.154], [-9.798, 2.415, -17.094], [-5.882, 4.352, -17.074], [-10.715, 4.1, -16.349], [-6.374, 0.64, -16.321], [-8.619, 5.11, -16.307], [-4.624, 1.547, -16.262], [-0.784, 3.284, -16.188], [-2.843, 2.763, -16.044], [-3.576, 4.341, -15.175], [-10.935, 0.298, -15.028], [-9.188, 0.209, -14.783], [-7.747, 2.041, -14.609], [-2.13, 1.507, -13.766], [-3.804, 5.324, -13.753], [-11.722, 0.596, -13.481], [-8.933, 3.688, -13.392], [-6.034, 0.812, -13.276], [-10.47, 2.335, -12.151], [-7.233, 4.546, -11.93], [-0.14, 4.238, -11.851], [-2.004, 2.751, -11.749], [-5.754, 2.669, -11.703], [-3.877, 4.095, -11.7], [-9.835, 1.377, -9.97], [-7.812, 5.6, -9.859], [-11.76, 5.483, -9.808], [-1.933, 1.372, -9.782], [-3.918, 5.549, -9.785], [-5.858, 1.424, -9.683], [-9.797, 2.746, -7.95], [-7.859, 4.175, -7.9], [-1.955, 2.754, -7.826], [-3.895, 4.17, -7.817], [-11.752, 4.127, -7.84], [-5.874, 2.822, -7.781], [0.019, -0.007, -5.889], [-7.857, -0.008, -5.903], [-3.915, 0.013, -5.868], [-1.946, 1.377, -5.869], [-9.794, 1.403, -5.923], [-5.89, 1.383, -5.867], [-9.802, 2.772, -3.921], [-5.881, 2.772, -3.921], [-1.96, 2.772, -3.921], [0.0, 4.158, -3.921], [-7.841, 4.158, -3.921], [-3.921, 4.158, -3.921], [-7.841, 0.0, -1.96], [-3.921, 0.0, -1.96], [0.0, 0.0, -1.96], [-9.802, 1.386, -1.96], [-5.881, 1.386, -1.96], [-1.96, 1.386, -1.96], [-5.881, 2.772, 0.0], [-1.96, 2.772, 0.0], [-9.802, 2.772, 0.0], [-7.841, 4.158, 0.0], [-3.921, 4.158, 0.0], [0.0, 4.158, 0.0], [-3.921, 0.0, 1.96], [0.0, 0.0, 1.96], [-7.841, 0.0, 1.96], [-5.881, 1.386, 1.96], [-1.96, 1.386, 1.96], [-9.802, 1.386, 1.96], [-1.96, 2.772, 3.921], [-9.802, 2.772, 3.921], [-5.881, 2.772, 3.921], [-3.921, 4.158, 3.921], [0.0, 4.158, 3.921], [-7.841, 4.158, 3.921], [-0.004, 0.012, 5.86], [-7.841, -0.006, 5.898], [-3.931, 0.003, 5.871], [-1.97, 1.396, 5.914], [-9.794, 1.392, 5.886], [-5.888, 1.393, 5.898], [-0.007, 4.141, 7.786], [-3.942, 4.157, 7.821], [-7.828, 4.172, 7.883], [-9.78, 2.766, 7.863], [-1.978, 2.783, 7.904], [-5.904, 2.749, 7.893], [-0.045, 5.619, 9.653], [-3.922, 5.622, 9.704], [-9.778, 1.304, 9.773], [-7.826, 5.444, 9.94], [-1.973, 1.44, 9.922], [-5.9, 1.393, 9.906], [-0.023, 4.299, 11.527], [-3.882, 4.227, 11.594], [-10.016, 2.681, 11.708], [-7.889, 3.976, 11.91], [-5.763, 2.752, 11.926], [-1.956, 2.85, 11.968], [-10.717, 1.84, 13.068], [-3.503, 5.307, 13.099], [-2.106, 2.609, 13.749], [-4.241, 1.455, 13.922], [-11.721, 3.621, 14.018], [-6.083, 0.611, 14.048], [-9.915, 4.512, 14.153], [-7.99, 5.408, 14.194], [-10.748, 0.847, 14.703], [-2.932, 4.447, 14.803], [-0.883, 5.306, 14.834], [-8.693, 1.598, 14.98], [-4.815, 3.395, 14.959], [-6.689, 2.396, 15.11], [-3.645, 0.715, 15.813], [-7.557, 4.356, 15.841], [-11.494, 2.51, 15.85], [-1.628, 1.474, 15.862], [-5.529, 5.198, 15.93], [-9.509, 3.363, 15.974], [-2.403, 3.358, 16.725], [-10.287, 5.273, 16.826], [-6.367, 1.561, 16.858], [-4.369, 2.572, 16.943], [-0.449, 4.358, 16.866], [-8.438, 0.707, 17.033], [-5.155, 4.294, 17.838], [-1.27, 0.619, 17.75], [-9.119, 2.459, 17.867], [-2.009, 2.378, 18.644], [-9.862, 4.229, 18.685], [-5.917, 0.524, 18.679], [-4.001, 1.567, 18.825], [-0.109, 3.445, 18.808], [-7.939, 5.262, 18.859], [-4.815, 3.452, 19.698], [-0.919, 5.346, 19.627], [-8.742, 1.604, 19.73], [-2.781, 4.216, 19.741], [-10.652, 0.535, 19.75], [-6.701, 2.362, 19.783], [-5.581, 5.266, 20.677], [-1.657, 1.587, 20.654], [-9.506, 3.438, 20.688], [-3.558, 0.506, 20.695], [-11.397, 2.377, 20.713], [-7.483, 4.213, 20.716], [-4.349, 2.359, 21.593], [-0.435, 4.247, 21.57], [-8.289, 0.551, 21.608], [-6.365, 1.566, 21.773], [-2.412, 3.407, 21.728], [-10.29, 5.296, 21.743], [-7.125, 3.322, 22.596], [-3.192, 5.179, 22.563], [-11.038, 1.521, 22.565], [-3.917, 1.363, 23.498], [-11.783, 3.262, 23.5], [-7.869, 5.035, 23.45], [-5.94, 0.524, 23.608], [-2.022, 2.422, 23.594], [-9.879, 4.328, 23.604]]}, "structure_relaxed_in_r2scan": {"lattice_angstrom": [[0.0, 5.545, 0.0], [-11.762, 0.0, 0.0], [-5.708, -1.805, 42.64]], "species": ["Nb", "Nb", "Nb", "N", "N", "N", "Nb", "Nb", "Nb", "N", "N", "N", "Nb", "Nb", "N", "N", "N", "Nb", "N", "N", "Si", "Si", "Ge", "Si", "Si", "Ge", "Ge", "Si", "Ge", "Ge", "Si", "Si", "Ge", "Ge", "Si", "Si", "Ge", "Si", "Ge", "Si", "Ge", "Si", "Ge", "Ge", "Si", "Si", "Si", "Si", "Ge", "Ge", "Ge", "Si", "Si", "Si", "Ge", "Ge", "Ge", "Si", "Si", "Si", "Ge", "Ge", "Ge", "Si", "Si", "Si", "Ge", "Ge", "Ge", "Si", "Si", "Si", "Ge", "Ge", "Ge", "Si", "Si", "Si", "Ge", "Ge", "Ge", "Si", "Si", "Si", "Ge", "Ge", "Ge", "Ge", "Ge", "Ge", "Si", "Si", "Si", "Si", "Si", "Ge", "Si", "Ge", "Ge", "Ge", "Ge", "Si", "Ge", "Si", "Si", "N", "N", "N", "Nb", "Nb", "N", "N", "Nb", "Nb", "Nb", "N", "N", "N", "Nb", "N", "N", "N", "Nb", "Nb", "Nb", "N", "N", "N", "Nb", "Nb", "Nb", "N", "N", "N", "Nb", "Nb", "Nb", "N", "N", "N", "Nb", "Nb", "Nb", "N", "N", "N", "N", "N", "N", "Nb", "Nb", "Nb", "N", "N", "N", "Nb", "Nb", "Nb", "N", "N", "N", "Nb", "Nb", "Nb", "N", "N", "N"], "cartesian_positions_angstrom": [[-8.991, 0.756, -18.129], [-4.926, 2.632, -18.044], [-1.27, 4.284, -18.049], [-3.038, 3.314, -18.194], [-6.953, 1.494, -17.925], [-10.873, 5.081, -17.963], [-7.897, 3.321, -17.235], [0.103, 1.483, -17.236], [-3.709, 5.073, -17.012], [-1.833, 0.62, -17.182], [-9.748, 2.352, -16.939], [-5.814, 4.353, -17.132], [-10.674, 4.046, -16.231], [-6.255, 0.594, -16.26], [-8.533, 5.078, -16.257], [-4.55, 1.512, -16.177], [-0.691, 3.207, -16.152], [-2.769, 2.721, -16.043], [-3.507, 4.36, -15.097], [-10.919, 0.314, -15.026], [-9.171, 0.186, -14.748], [-7.712, 1.99, -14.532], [-2.151, 1.52, -13.705], [-3.731, 5.284, -13.662], [-11.724, 0.595, -13.46], [-8.937, 3.663, -13.396], [-6.002, 0.773, -13.23], [-10.465, 2.331, -12.132], [-7.241, 4.544, -11.899], [-0.121, 4.245, -11.842], [-1.999, 2.771, -11.705], [-5.795, 2.654, -11.667], [-3.905, 4.064, -11.641], [-9.836, 1.384, -9.942], [-7.833, 5.584, -9.816], [-11.758, 5.485, -9.792], [-1.926, 1.37, -9.771], [-3.925, 5.552, -9.759], [-5.878, 1.404, -9.662], [-9.806, 2.749, -7.923], [-7.867, 4.162, -7.873], [-1.956, 2.755, -7.818], [-3.899, 4.166, -7.808], [-11.758, 4.13, -7.829], [-5.878, 2.821, -7.772], [0.012, -0.008, -5.883], [-7.856, -0.005, -5.894], [-3.915, 0.012, -5.864], [-1.95, 1.378, -5.865], [-9.8, 1.394, -5.914], [-5.891, 1.381, -5.863], [-9.802, 2.772, -3.921], [-5.881, 2.772, -3.921], [-1.96, 2.772, -3.921], [0.0, 4.158, -3.921], [-7.841, 4.158, -3.921], [-3.921, 4.158, -3.921], [-7.841, 0.0, -1.96], [-3.921, 0.0, -1.96], [0.0, 0.0, -1.96], [-9.802, 1.386, -1.96], [-5.881, 1.386, -1.96], [-1.96, 1.386, -1.96], [-5.881, 2.772, 0.0], [-1.96, 2.772, 0.0], [-9.802, 2.772, 0.0], [-7.841, 4.158, 0.0], [-3.921, 4.158, 0.0], [0.0, 4.158, 0.0], [-3.921, 0.0, 1.96], [0.0, 0.0, 1.96], [-7.841, 0.0, 1.96], [-5.881, 1.386, 1.96], [-1.96, 1.386, 1.96], [-9.802, 1.386, 1.96], [-1.96, 2.772, 3.921], [-9.802, 2.772, 3.921], [-5.881, 2.772, 3.921], [-3.921, 4.158, 3.921], [0.0, 4.158, 3.921], [-7.841, 4.158, 3.921], [0.009, 0.01, 5.855], [-7.834, -0.003, 5.892], [-3.922, 0.001, 5.866], [-1.961, 1.39, 5.913], [-9.788, 1.39, 5.879], [-5.877, 1.387, 5.884], [0.013, 4.145, 7.779], [-3.93, 4.155, 7.81], [-7.816, 4.158, 7.863], [-9.765, 2.758, 7.855], [-1.958, 2.806, 7.886], [-5.891, 2.75, 7.863], [-0.025, 5.634, 9.632], [-3.897, 5.645, 9.674], [-9.732, 1.284, 9.769], [-7.786, 5.414, 9.92], [-1.949, 1.462, 9.9], [-5.882, 1.394, 9.859], [-0.004, 4.232, 11.455], [-3.884, 4.267, 11.568], [-9.978, 2.706, 11.645], [-7.851, 3.979, 11.94], [-5.714, 2.734, 11.87], [-2.009, 2.859, 11.939], [-10.725, 1.884, 13.008], [-3.555, 5.346, 13.095], [-2.181, 2.628, 13.722], [-4.306, 1.38, 13.845], [-11.861, 3.733, 13.982], [-6.217, 0.699, 14.036], [-9.997, 4.533, 14.189], [-8.06, 5.425, 14.22], [-10.794, 0.905, 14.578], [-3.026, 4.367, 14.924], [-0.962, 5.326, 14.83], [-8.793, 1.598, 15.021], [-4.923, 3.366, 14.967], [-6.839, 2.471, 15.17], [-3.682, 0.71, 15.862], [-7.623, 4.431, 15.888], [-11.578, 2.577, 15.76], [-1.794, 1.475, 15.726], [-5.528, 5.235, 15.869], [-9.576, 3.354, 15.955], [-2.476, 3.397, 16.712], [-10.411, 5.317, 16.824], [-6.472, 1.573, 16.85], [-4.51, 2.646, 17.0], [-0.499, 4.472, 16.957], [-8.622, 0.698, 17.071], [-5.223, 4.336, 17.85], [-1.337, 0.657, 17.77], [-9.216, 2.496, 17.888], [-2.113, 2.366, 18.549], [-9.937, 4.265, 18.681], [-5.92, 0.563, 18.66], [-4.057, 1.578, 18.85], [-0.221, 3.473, 18.814], [-7.993, 5.313, 18.862], [-4.943, 3.452, 19.785], [-0.969, 5.343, 19.744], [-8.731, 1.659, 19.806], [-2.909, 4.25, 19.789], [-10.711, 0.595, 19.788], [-6.778, 2.415, 19.722], [-5.642, 5.334, 20.668], [-1.731, 1.624, 20.632], [-9.592, 3.473, 20.699], [-3.634, 0.539, 20.768], [-11.492, 2.464, 20.732], [-7.568, 4.242, 20.679], [-4.418, 2.374, 21.645], [-0.54, 4.397, 21.595], [-8.389, 0.578, 21.611], [-6.489, 1.673, 21.766], [-2.416, 3.372, 21.683], [-10.441, 5.373, 21.77], [-7.209, 3.392, 22.627], [-3.258, 5.223, 22.595], [-11.118, 1.578, 22.611], [-3.972, 1.426, 23.623], [-11.815, 3.369, 23.404], [-7.95, 5.102, 23.412], [-6.028, 0.613, 23.658], [-2.08, 2.551, 23.63], [-9.94, 4.424, 23.665]]}}], "notes_on_the_results": {"notes": ["the search could add or remove atoms at the chemical potentials given, as if from a reservoir, and the interface energy includes what that gained; had the two crystals been their only source, with pure elements left over, the same cells would give 1.77 J/m², or less if those elements reacted in turn"]}, "run_times": ["structure search with the learned potential PET-MAD (167 atoms): 485 s on 16 vCPUs (Intel Xeon).", "r²SCAN relaxation in our DFT code (167 atoms): 565 s on 16 vCPUs (AMD EPYC).", "r²SCAN single point in our DFT code (167 atoms): 587 s on 16 vCPUs (AMD EPYC)."]}